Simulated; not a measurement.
{"formula": "Mg3Zr5", "space_group": "Pmm2", "property": "orbital make-up of the electronic states", "method": {"name": "r²SCAN, with Löwdin's projections of the states", "program": "our DFT code", "known_error": "In our tests on 61 crystals, our DFT code and VASP agreed within 0.05 eV on a centre and 1 point on a share nine times in ten, but another choice of orbitals often changes a share by 10 to 60% of itself, and typically moves a centre by 0.1 eV, or by 0.3 for an early metal's d and 0.7 for a metal's p."}, "notes": ["Our DFT code projects the states on free atoms' orbitals, made orthogonal by Löwdin's method, and our own script averages over energy, so counts and shares are approximate.", "A shell's centre is the mean energy of the middle 80% of its filled states, over all its element's atoms, and its marks are the means around their 10% and 90% points. Its count includes its share of the bonds, so a formally empty shell has one too.", "Energies are from the Fermi level, and states are counted down to −17 eV. A shell may have gaps between its marks, so its centre is a mean and needn't be a level. Weight in a distant band can pull a mark far out, and the centre too.", "Densities of states are of both spins, and are converged to about 5%, except beside narrow peaks and in dips. Those at the Fermi level are averaged over about 0.1 eV, so beside a steep edge they take in its tail.", "The rest of the states lies in shells that aren't named, such as most elements' outer s, or in no orbital, as between the atoms. Most metals' empty p shells aren't projected on, so their neighbours' counts and shares take in part of that weight."], "structure": {"cell": {"a": 3.195, "b": 6.403, "c": 8.989}, "sites": [["Mg", "1a", 0, 0, 0], ["Mg", "2h", 0.5, 0.2521, 0.2391], ["Zr", "1a", 0, 0, 0.4948], ["Zr", "1b", 0, 0.5, 0.4987], ["Zr", "1b", 0, 0.5, 0.9853], ["Zr", "2h", 0.5, 0.2534, 0.7436]], "relaxed_in": "r²SCAN", "starting_structure": "a calculated one from the Alexandria database"}, "values": {"filled_shells": {"Zr 4d": {"electrons_per_atom": 3.2, "centre_eV": -1.42, "lower_mark_eV": -2.7, "upper_mark_eV": -0.3}}, "states_at_the_fermi_level_per_eV_per_atom": 0.77, "mean_states_per_eV_per_atom_in_ranges_from_the_fermi_level": {"−1.5 to 0 eV": 0.92, "−0.3 to 0 eV": 0.93, "0 to 0.3 eV": 1.06, "0 to 1.5 eV": 1.03}, "shares_at_the_fermi_level_percent": {"Zr 4d": 79, "the rest": 21}, "states_at_the_fermi_level_per_eV_per_atom_of_its_element": {"Zr 4d": 0.98}}, "ground_state": {"method": "r²SCAN", "program": "our DFT code", "energy_above_hull_meV_per_atom": 54, "magnetic_order": "none"}, "notes_on_the_results": {"notes": ["Within 1.5 eV of the Fermi level the density of states, per eV and atom and averaged over about 0.1 eV, is highest (1.22) at −0.95 eV. Within 1.5 eV of the Fermi level it is lowest (0.66) at −0.55 eV."]}, "run_times": {"this_property": ["Our DFT code, r²SCAN single point with density of states (8 atoms, 264 k-points, 1,680-point k-mesh for the density of states): 30 s on 16 vCPUs (AMD EPYC)."]}}